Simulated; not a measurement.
{"formula": "Ba2NiSn6", "space_group": "P-3m1", "property": "orbital make-up of the electronic states", "method": {"name": "r²SCAN, with Löwdin's projections of the states", "program": "our DFT code", "known_error": "In our tests on 61 crystals, our DFT code and VASP agreed within 0.05 eV on a centre and 1 point on a share nine times in ten, but another choice of orbitals often changes a share by 10 to 60% of itself, and typically moves a centre by 0.1 eV, or by 0.3 for an early metal's d and 0.7 for a metal's p."}, "notes": ["Our DFT code projects the states on free atoms' orbitals, made orthogonal by Löwdin's method, and our own script averages over energy, so counts and shares are approximate.", "A shell's centre is the mean energy of the middle 80% of its filled states, over all its element's atoms, and its marks are the means around their 10% and 90% points. Its count includes its share of the bonds, so a formally empty shell has one too.", "Energies are from the Fermi level, and states are counted down to −12 eV, or −17 for Ba 5p, Sn 5s and Sn 5p. A shell may have gaps between its marks, so its centre is a mean and needn't be a level. Weight in a distant band can pull a mark far out, and the centre too.", "Densities of states are of both spins, and are converged to about 5%, except beside narrow peaks and in dips. Those at the Fermi level are averaged over about 0.1 eV, so beside a steep edge they take in its tail.", "The rest of the states lies in shells that aren't named, such as most elements' outer s, or in no orbital, as between the atoms. Most metals' empty p shells aren't projected on, so their neighbours' counts and shares take in part of that weight.", "The empty d shell of Ba is projected on for the shares, and not for the counts.", "The d shell of Ba is wide enough to take in part of the neighbours' states, so its weight at the Fermi level can be too high.", "These states are calculated without spin–orbit coupling, which would split Ba 5p and Sn 5p.", "The remaining notes are on the crystal's structure and ground state.", "r²SCAN puts grey tin, the reference for Sn, about 0.1 eV per atom too far below white tin, the metal (against the real difference in Mehl et al., arXiv:2010.07168). So a metal's formation energy can be about 0.1 eV too high for each Sn atom, as our fit to measured intermetallics also finds, with a wide scatter. That changes its energy above the hull only where elemental Sn is a competing phase."], "values": {"filled_shells": {"Ba 5p": {"electrons_per_atom": 6.0, "centre_eV": -14.13, "lower_mark_eV": -14.2, "upper_mark_eV": -13.8}, "Ni 3d": {"electrons_per_atom": 9.0, "centre_eV": -1.94, "lower_mark_eV": -3.0, "upper_mark_eV": -0.9}, "Sn 5s": {"electrons_per_atom": 1.6, "centre_eV": -6.95, "lower_mark_eV": -9.7, "upper_mark_eV": -3.0}, "Sn 5p": {"electrons_per_atom": 2.8, "centre_eV": -2.63, "lower_mark_eV": -7.3, "upper_mark_eV": -0.6}}, "states_at_the_fermi_level_per_eV_per_atom": 0.38, "mean_states_per_eV_per_atom_in_ranges_from_the_fermi_level": {"−1.5 to 0 eV": 0.6, "−0.3 to 0 eV": 0.45, "0 to 0.3 eV": 0.27, "0 to 1.5 eV": 0.43}, "shares_at_the_fermi_level_percent": {"Sn 5p": 61, "Ba 5d": 13, "Ni 3d": 12, "Sn 5s": 10, "the rest": 4}, "states_at_the_fermi_level_per_eV_per_atom_of_its_element": {"Ba 5d": 0.22, "Ni 3d": 0.4, "Sn 5s": 0.057, "Sn 5p": 0.35}}, "structure": {"cell": {"a": 7.184, "c": 5.889}, "sites": [["Ba", "2d", "1/3", "2/3", 0.193], ["Ni", "1a", 0, 0, 0], ["Sn", "6i", 0.1524, 0.8476, 0.7014]], "relaxed_in": "r²SCAN", "starting_structure": "a calculated one from the Alexandria database"}, "ground_state": {"method": "r²SCAN", "program": "our DFT code", "energy_above_hull_meV_per_atom": 40, "magnetic_order": "none"}, "notes_on_the_results": {"notes": ["Within 1.5 eV of the Fermi level the density of states, per eV and atom and averaged over about 0.1 eV, is highest (0.90) at −1.15 eV. Within 1.5 eV of the Fermi level it is lowest (0.23) at +0.25 eV."]}, "run_times": {"this_property": ["Our DFT code, r²SCAN single point with density of states, 2 runs (9 atoms, 6×6×6 k-mesh, 11×11×11 k-mesh for the density of states): 18 to 24 s each on 16 vCPUs (AMD EPYC).", "Of these, the runs added for the analysis of the shells (methods run: r²SCAN) used 6.4 vCPU-minutes.", "Of these, the runs added for the analysis of the Fermi level (methods run: r²SCAN) used 4.8 vCPU-minutes.", "A calculation may also rest on runs that weren't added for it."]}}